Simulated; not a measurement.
{"formula": "YPdAsO", "space_group": "P4/nmm", "property": "orbital make-up of the electronic states", "method": {"name": "r²SCAN, with Löwdin's projections of the states", "program": "our DFT code", "known_error": "In our tests on 61 crystals, our DFT code and VASP agreed within 0.05 eV on a centre and 1 point on a share nine times in ten, but another choice of orbitals often changes a share by 10 to 60% of itself, and typically moves a centre by 0.1 eV, or by 0.3 for an early metal's d and 0.7 for a metal's p."}, "notes": ["Our DFT code projects the states on free atoms' orbitals, made orthogonal by Löwdin's method, and our own script averages over energy, so counts and shares are approximate.", "A shell's centre is the mean energy of the middle 80% of its filled states, over all its element's atoms, and its marks are the means around their 10% and 90% points. Its count includes its share of the bonds, so a formally empty shell has one too.", "What a shell has below the lowest energy that is counted, as in the 2s bands of N, O and F, is left out, so its count can be short.", "Energies are from the Fermi level, and states are counted down to −12 eV, or −17 for As 4s. A shell may have gaps between its marks, so its centre is a mean and needn't be a level. Weight in a distant band can pull a mark far out, and the centre too.", "Densities of states are of both spins, and are converged to about 5%, except beside narrow peaks and in dips. Those at the Fermi level are averaged over about 0.1 eV, so beside a steep edge they take in its tail.", "The rest of the states lies in shells that aren't named, such as most elements' outer s, or in no orbital, as between the atoms. Most metals' empty p shells aren't projected on, so their neighbours' counts and shares take in part of that weight.", "The d shell of Y is wide enough to take in part of the neighbours' states, so its weight in the filled states and at the Fermi level can be too high."], "structure": {"origin_choice": 2, "cell": {"a": 4.081, "c": 8.064}, "sites": [["Y", "2c", 0.25, 0.25, 0.3733], ["Pd", "2a", 0.75, 0.25, 0], ["As", "2c", 0.25, 0.25, 0.8258], ["O", "2b", 0.75, 0.25, 0.5]], "relaxed_in": "r²SCAN", "starting_structure": "a calculated one from the Open Quantum Materials Database"}, "values": {"filled_shells": {"Y 4d": {"electrons_per_atom": 1.4, "centre_eV": -4.59, "lower_mark_eV": -6.1, "upper_mark_eV": -1.2}, "Pd 4d": {"electrons_per_atom": 9.1, "centre_eV": -3.94, "lower_mark_eV": -5.8, "upper_mark_eV": -1.8}, "As 4s": {"electrons_per_atom": 1.6, "centre_eV": -11.78, "lower_mark_eV": -12.6, "upper_mark_eV": -6.0}, "As 4p": {"electrons_per_atom": 3.6, "centre_eV": -3.87, "lower_mark_eV": -6.1, "upper_mark_eV": -0.6}, "O 2p": {"electrons_per_atom": 4.9, "centre_eV": -4.62, "lower_mark_eV": -5.8, "upper_mark_eV": -3.4}}, "states_at_the_fermi_level_per_eV_per_atom": 0.37, "mean_states_per_eV_per_atom_in_ranges_from_the_fermi_level": {"−1.5 to 0 eV": 0.3, "−0.3 to 0 eV": 0.34, "0 to 0.3 eV": 0.44, "0 to 1.5 eV": 0.33}, "shares_at_the_fermi_level_percent": {"As 4p": 48, "Pd 4d": 30, "Y 4d": 10, "O 2p": 4, "As 4s": 1, "the rest": 7}, "states_at_the_fermi_level_per_eV_per_atom_of_its_element": {"Y 4d": 0.16, "Pd 4d": 0.45, "As 4s": 0.015, "As 4p": 0.71, "O 2p": 0.058}}, "ground_state": {"method": "r²SCAN", "program": "our DFT code", "energy_above_hull_meV_per_atom": 77, "magnetic_order": "none"}, "notes_on_the_results": {"notes": ["Within 1.5 eV of the Fermi level the density of states, per eV and atom and averaged over about 0.1 eV, is highest (0.62) at +0.45 eV. It stays above half of that from −0.97 to +0.72 eV. Within 1.5 eV of the Fermi level it is lowest (0.051) at the upper end of that range."]}, "run_times": {"this_property": ["Our DFT code, r²SCAN single point with density of states (8 atoms, 405 k-points, 2,048-point k-mesh for the density of states): 12 s on 16 vCPUs (AMD EPYC)."]}}